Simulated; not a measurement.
{"formula": "C18H11O7PRe2", "space_group": "P-1", "property": "orbital make-up of the electronic states", "method": {"name": "r²SCAN+rVV10, with Löwdin's projections of the states", "program": "our DFT code", "known_error": "In our tests on 61 crystals, our DFT code and VASP agreed within 0.05 eV on a centre and 1 point on a share nine times in ten, but another choice of orbitals often changes a share by 10 to 60% of itself, and typically moves a centre by 0.1 eV, or by 0.3 for an early metal's d and 0.7 for a metal's p."}, "notes": ["Our DFT code projects the states on free atoms' orbitals, made orthogonal by Löwdin's method, and our own script averages over energy, so counts and shares are approximate.", "A shell's centre is the mean energy of the middle 80% of its filled states, over all its element's atoms, and its marks are the means around their 10% and 90% points. Its count includes its share of the bonds, so a formally empty shell has one too.", "What a shell has below the lowest energy that is counted, as in the 2s bands of N, O and F, is left out, so its count can be short.", "Energies are from the valence-band top, and states are counted down to −12 eV. A shell may have gaps between its marks, so its centre is a mean and needn't be a level. Weight in a distant band can pull a mark far out, and the centre too.", "The shares of the highest filled and the lowest empty state are means over any states that are degenerate with them. Those within 0.3 eV can differ, since a flatter band nearby can outweigh that state.", "The rest of the states lies in shells that aren't named, such as most elements' outer s, or in no orbital, as between the atoms. Most metals' empty p shells aren't projected on, so their neighbours' counts and shares take in part of that weight.", "These states are calculated without spin–orbit coupling, which would split Re 5d.", "The remaining notes are on the crystal's structure and ground state.", "In a crystal of molecules, the gap in r²SCAN+rVV10 was typically 35 to 45% narrower than by G₀W₀ in our tests."], "values": {"filled_shells": {"Re 5d": {"electrons_per_atom": 5.9, "centre_eV": -2.64, "lower_mark_eV": -7.6, "upper_mark_eV": -0.6}, "H 1s": {"electrons_per_atom": 0.7, "centre_eV": -5.92, "lower_mark_eV": -9.6, "upper_mark_eV": -3.5}, "C 2p": {"electrons_per_atom": 2.6, "centre_eV": -5.28, "lower_mark_eV": -8.8, "upper_mark_eV": -1.6}, "P 3p": {"electrons_per_atom": 2.6, "centre_eV": -4.53, "lower_mark_eV": -8.8, "upper_mark_eV": -2.1}, "O 2p": {"electrons_per_atom": 4.4, "centre_eV": -6.29, "lower_mark_eV": -9.0, "upper_mark_eV": -3.1}}, "shares_within_0.3_eV_of_the_valence_band_top_percent": {"C 2p": 40, "Re 5d": 27, "O 2p": 12, "H 1s": 1, "the rest": 19}, "shares_within_0.3_eV_of_the_conduction_band_bottom_percent": {"C 2p": 66, "O 2p": 17, "Re 5d": 7, "H 1s": 1, "the rest": 10}, "shares_of_the_highest_filled_state_percent": {"C 2p": 40, "Re 5d": 27, "O 2p": 12, "H 1s": 1, "the rest": 19}, "shares_of_the_lowest_empty_state_percent": {"C 2p": 66, "O 2p": 17, "Re 5d": 7, "H 1s": 1, "the rest": 9}}, "structure": {"cell": {"a": 9.365, "b": 9.905, "c": 11.211, "alpha": 103.48, "beta": 92.93, "gamma": 108.27}, "sites": [["Re", "2i", 0.1718, 0.2916, 0.35], ["Re", "2i", 0.2519, 0.469, 0.156], ["H", "2i", 0.0183, 0.9143, 0.8859], ["H", "2i", 0.0386, 0.9634, 0.2852], ["H", "2i", 0.2574, 0.0027, 0.4605], ["H", "2i", 0.291, 0.2728, 0.8746], ["H", "2i", 0.318, 0.9399, 0.0528], ["H", "2i", 0.3094, 0.1153, 0.6741], ["H", "2i", 0.3329, 0.7815, 0.8522], ["H", "2i", 0.3272, 0.8672, 0.662], ["H", "2i", 0.3991, 0.9776, 0.3689], ["H", "2i", 0.432, 0.1499, 0.476], ["H", "2i", 0.4822, 0.2814, 0.291], ["C", "2i", 0.0046, 0.365, 0.3446], ["C", "2i", 0.0443, 0.3725, 0.065], ["C", "2i", 0.094, 0.1135, 0.1629], ["C", "2i", 0.1139, 0.2277, 0.4945], ["C", "2i", 0.1233, 0.0474, 0.2559], ["C", "2i", 0.1994, 0.6382, 0.2417], ["C", "2i", 0.2802, 0.1074, 0.3119], ["C", "2i", 0.3, 0.4788, 0.4536], ["C", "2i", 0.304, 0.117, 0.9765], ["C", "2i", 0.3022, 0.1659, 0.8697], ["C", "2i", 0.3169, 0.9788, 0.9701], ["C", "2i", 0.3234, 0.5428, 0.0197], ["C", "2i", 0.3122, 0.0768, 0.7567], ["C", "2i", 0.3456, 0.0572, 0.4111], ["C", "2i", 0.3258, 0.8896, 0.857], ["C", "2i", 0.3228, 0.9384, 0.7504], ["C", "2i", 0.3642, 0.2179, 0.2582], ["C", "2i", 0.4603, 0.5503, 0.2479], ["P", "2i", 0.2654, 0.224, 0.1193], ["O", "2i", 0.0741, 0.6851, 0.9912], ["O", "2i", 0.0812, 0.1887, 0.5816], ["O", "2i", 0.0964, 0.592, 0.6584], ["O", "2i", 0.162, 0.7339, 0.2928], ["O", "2i", 0.3678, 0.5895, 0.9381], ["O", "2i", 0.379, 0.591, 0.5155], ["O", "2i", 0.4198, 0.4022, 0.6981]], "relaxed_in": "r²SCAN+rVV10", "starting_structure": "a measured one from the Crystallography Open Database"}, "ground_state": {"method": "r²SCAN+rVV10", "program": "our DFT code", "energy_above_hull_meV_per_atom": 308, "magnetic_order": "none"}, "notes_on_the_results": {"notes": ["The remaining notes are on the crystal's structure and ground state.", "Its volume ends 8% smaller than in the measured structure from which it began. The calculation leaves out thermal and zero-point expansion."]}, "run_times": {"this_property": ["Our DFT code, r²SCAN+rVV10 single point with density of states (78 atoms, 3×3×3 k-mesh, 210-point k-mesh for the density of states): 10 min on 16 vCPUs (Intel Xeon)."]}}